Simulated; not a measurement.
{"formula": "LaCoC2", "space_group": "Amm2", "property": "relaxed structure and formation energy", "method": {"name": "r²SCAN", "program": "dft", "known_error": "On alloys and other crystals with few anions or none in our tests, it missed measured formation enthalpies by 0.05 eV per atom and volumes by 1.5% on average. Its competing phases and elements may have used any of our builds. Put on one zero, their energies agreed within 0.13 meV per atom in nine of ten, but about one magnetic run in fifty ended in another state."}, "notes": ["A learned potential took the relaxation's first steps, and DFT finished it. No distortion of lower symmetry was looked for, except any that an order of spins or orbitals brings, so the crystal may be unstable against one.", "The hull is built from a list of measured and predicted phases of these elements, in the same method. Most of those were relaxed by a learned potential and then loosely by DFT, which in a few left the potential's cell as it was.", "In our tests the cohesive energies of 22 transition metals missed by 0.4 eV per atom on average, and a compound carries its elements' errors in proportion.", "The states at the Fermi level are averaged over about 0.1 eV.", "r²SCAN puts the magnetic metals Cr, Fe and Co too low in energy beside many of their compounds, so one that has been made can seem unstable, most of all where that element is among its competing phases. In our tests, the formation energies of CoSb, Co₂P, Zr₂Co, HfCo₂, FeGe, FeSi and Cr₃Si lay about 0.1 to 0.2 eV per atom above measured ones, but those of Pt's alloys with Cr or Fe (CrPt₃, FePt, FePt₃ and Fe₃Pt) lay about as far below."], "values": {"formation_energy_eV_per_atom": -0.285, "energy_above_hull_meV_per_atom": 21, "cohesive_energy_eV_per_atom": 6.26, "band_gap_eV": 0.0, "states_at_fermi_level_per_eV_per_atom": 0.3, "unenhanced_sommerfeld_coefficient_mJ_per_K2_per_mol_of_atoms": 0.72, "density_g_per_cm3": 6.77, "volume_Å3_per_atom": 13.61, "magnetic_order": "none", "dimensions_of_bonding": 3, "is_polar": true, "nearest_neighbours_Å": {"C–C": 1.37, "Co–C": 1.98, "La–C": 2.78}, "neighbours": {"La": "8 C (4 at 2.78 and 4 at 2.81 Å), 6 Co at 3.08 Å and 4 La at 3.80 Å", "Co": "4 C at 1.98 Å and 6 La at 3.08 Å", "C": "1 C at 1.37 Å, 2 Co at 1.98 Å and 4 La (2 at 2.78 and 2 at 2.81 Å)"}, "shortest_distances_of_other_pairs_Å": {"Co–Co": 3.8}, "lowest_mixture_of_other_formulas": [{"formula": "La7Co2C12", "space_group": "P-3", "share_of_atoms": 0.656, "formation_energy_eV_per_atom": -0.336, "structure_is_from": "our own calculations"}, {"formula": "Co", "share_of_atoms": 0.188}, {"formula": "LaC4", "space_group": "C2/m", "share_of_atoms": 0.156, "formation_energy_eV_per_atom": -0.221, "structure_is_from": "our own calculations"}], "energy_above_that_mixture_meV_per_atom": -30}, "structure": {"cell": {"a": 3.937, "b": 4.528, "c": 6.108}, "sites": [["La", "2a", 0, 0, 0], ["Co", "2b", 0.5, 0, 0.3872], ["C", "4e", 0.5, 0.1513, 0.6919]], "relaxed_in": "r²SCAN", "before_relaxation": {"source": "a calculated one from the Alexandria database", "space_group": "Amm2", "cell": {"a": 3.925, "b": 4.569, "c": 6.124}, "sites": [["La", "2a", 0, 0, 0], ["Co", "2b", 0.5, 0, 0.3839], ["C", "4e", 0.5, 0.1504, 0.6924]]}}, "notes_on_the_results": {"notes": ["Through its 8 C, La shares faces with 2 La, edges with 4 La and 8 Co, and corners with 8 La. Through its 4 C, Co shares edges with 8 La, and corners with 4 Co (Co–C–Co 147°).", "The formation energy is relative to double hcp La, ferromagnetic fcc Co (lower in r²SCAN than its usual form) and graphite.", "The crystal lies 21 meV per atom above another structure of this formula, one from the Materials Project in space group Cc. That structure has a formation energy of −0.307 eV per atom and 13.5 Å³ per atom, and is listed with 8 atoms in its primitive cell. On its own mesh of k-points, that structure's gap is zero in r²SCAN. The Materials Project or the COD lists a sample in that space group.", "The relaxed crystal is itself among the listed phases, one built by analogy with a form of GdCoC₂.", "No lower state came from starting with parallel or opposed spins."]}, "run_times": {"relaxation_and_ground_state": ["The learned potential PET-OMat, first guess at the structure, which DFT may not use (4 atoms): 11 s on 4 vCPUs (AMD EPYC).", "r²SCAN single point, 11 runs: from 5 s (4 atoms, 600 k-points, light settings) to 36 s (8 atoms, 300 k-points, spin-polarised, light settings) on 4 vCPUs, summing to 2.4 min.", "r²SCAN relaxation (4 atoms, 640 k-points, 7 steps): 18 s on 4 vCPUs (Intel Xeon).", "r²SCAN relaxation (4 atoms, 4,032 k-points, 5 steps): 24 s on 16 vCPUs (AMD EPYC).", "r²SCAN single point with band energies (4 atoms, 800 k-points, bands at 620 k-points): 37 s on 4 vCPUs (Intel Xeon).", "Together these used 20 vCPU-minutes."]}}